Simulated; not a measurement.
{"formula": "Cs3CeBi2S6", "space_group": "C2/m", "property": "Bader charges", "method": {"name": "r²SCAN+rVV10, with Bader's analysis of the density", "program": "our DFT code", "known_error": "In our tests on over 100 crystals, our DFT code's and VASP's mean charges of an element differed by 0.01 e in the median, and by about 0.3 e at most, in perchlorates, where our DFT code's match a calculation with all the electrons."}, "notes": ["A Bader charge is not an oxidation state: in a salt it's usually smaller, and in an alloy it also counts how the atoms share the space.", "Our own script averages the atoms' charges, and gives any maximum of the density on a bond between two like atoms of a non-metal or metalloid to those atoms.", "The values leave out spin–orbit coupling.", "The remaining notes are on the crystal's structure and ground state.", "r²SCAN leaves the 4f electron of trivalent Ce at the Fermi level, which can make an insulator a metal. A partly filled 4f shell has several states in r²SCAN, and a calculation can end in one that is up to 0.1 eV per atom above the lowest.", "The ground state's two gaps alone don't show whether spin–orbit coupling has inverted the bands.", "With spin–orbit coupling a gap in r²SCAN+rVV10 is usually too narrow, unless the bands are inverted, so it needn't be nearer the real one than the gap without.", "r²SCAN+rVV10 can choose the wrong magnetic order, or give one to a crystal that really has none."], "caution": "The crystal's structure or ground state is in some doubt; see the notes after the results.", "structure": {"cell": {"a": 7.263, "b": 12.58, "c": 8.389, "beta": 106.77}, "sites": [["Cs", "2a", 0, 0, 0], ["Cs", "4g", 0, 0.3328, 0], ["Ce", "2d", 0, 0.5, 0.5], ["Bi", "4h", 0, 0.1666, 0.5], ["S", "4i", 0.2277, 0, 0.6901], ["S", "8j", 0.2312, 0.3322, 0.6901]], "relaxed_in": "r²SCAN+rVV10", "starting_structure": "a calculated one from the Alexandria database"}, "values": {"mean_charges_e": {"Cs": 0.79, "Ce": 1.88, "Bi": 1.38, "S": -1.17}, "mean_basin_volumes_Å3": {"Cs": 36.3, "Ce": 20.8, "Bi": 22.6, "S": 32.0}}, "ground_state": {"method": "r²SCAN+rVV10", "program": "our DFT code", "energy_above_hull_meV_per_atom": 0, "magnetic_order": "ferromagnetic", "kind_of_order_is_decided_in_this_method": false}, "notes_on_the_results": {"notes": ["The remaining notes are on the crystal's structure and ground state.", "The magnetic order is undecided, since the lowest states are too close to rank with confidence. The spins lie 7.3 Å or more apart and hardly couple, so they would be paramagnetic at all but the lowest temperatures.", "Beside the open 4f shell of trivalent Ce, the gap in r²SCAN+rVV10 usually opens at the 4f levels, and one of this size was typically a third of HSE06's in our tests."]}, "run_times": {"this_property": ["Our DFT code, r²SCAN+rVV10 single point with Bader charges (12 atoms, 144 k-points, spin-polarised): 43 s on 16 vCPUs (Intel Xeon)."]}}